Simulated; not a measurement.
{"material": "amorphous SiO₂/largely crystalline HfO₂ with an oxide layer of 75% Ra and 25% Dy", "family": "dipole layers between amorphous silica and largely crystalline hafnia", "design": {"dopant": "Ra", "codopant": "Dy", "share": 25}, "added_cations_1e14_per_cm2": {"Dy": 1.81, "Ra": 5.44}, "method": "Learned potentials made this structure. NEP89 quenched the two films, and PET-MAD relaxed them, and then, with every mass set to 25 u, melted the middle of the stack at 5000 K, held it at 3200 K for 4.5 ps, cooled it to 1400 K in 9 ps and then to 100 K, and relaxed it. r²SCAN in our DFT code at 500 eV (PAW, Γ point, dipole correction) then relaxed it for up to 12 steps, towards 0.12 eV/Å. Atoms tagged 0 stayed where the potentials put them, and those tagged 2 moved as one body. The undoped stacks' and crystalline oxides' values were calculated beforehand in our DFT code, with the same PAW files. A threshold shift is the vacuum step of a blank, which is the same stack with a layer of HfO₂, less this stack's. The learned potential is poor for open 4f shells, so it melted Y in place of Dy, and only the DFT relaxation tells the two apart. There Dy is trivalent, with its 4f electrons held in the core, so their levels are left out of the gap.", "check_against_measurements": "This method missed its check: for six elements, differences between mean shifts were 0.32 V off, where 0.25 was allowed and predicting no change gives 0.44. That supports a large change's direction, and not its size. The other quantities are unchecked. Measured with Dy alone, in other stacks: about −0.25 V from a 1 nm cap, of which an unknown share reached the interface (Van Elshocht et al., Journal of Vacuum Science and Technology B 27, 209, 2009). No measured shift was compared for Ra.", "limits": "There is no silicon channel, gate metal or fixed charge, and the layer was put at the interface by hand. The potentials have no explicit long-range electrostatics. PET-MAD's energies favour large dipoles more than r²SCAN's do, so it probably exaggerates differences between layers. The slab's free faces can set its gap. The melt's height is fixed by an assumed volume for each oxide, which the added thickness mostly repeats.", "note": "This is one small glass. Its step scatters from glass to glass by 0.6 to 1.2 V, depending on the layer, so only the mean of many is a prediction. A state's shares are as our DFT code divides it among the atoms, and another division would give other shares.", "caution": "Some of these results are doubtful; see the notes after them.", "zero_of_the_shifts": "The blank only adds HfO₂ to HfO₂, which should shift nothing, yet its vacuum step lies 0.26 ± 0.05 V from that of the stack with no layer, for an unknown cause. So the zero of these shifts is unsure by about that much, and those from the blank were mostly more negative than the measured ones.", "threshold_shift_of_all_cells_V": {"mean": -1.025, "standard_error": 0.08, "cells": 124, "mean_from_the_stack_with_no_layer": -0.768}, "r2SCAN": {"vacuum_step_hafnia_less_silica_eV": 0.352, "slab_gap_eV": 3.353, "highest_filled_state_shares": {"O": 0.95, "Si": 0.0, "Hf": 0.03, "Ra": 0.01, "Dy": 0.0}, "lowest_empty_state_shares": {"O": 0.67, "Si": 0.12, "Hf": 0.05, "Ra": 0.1, "Dy": 0.06}, "threshold_shift_V": -1.703, "largest_force_left_eV_per_angstrom": 0.104, "dopants": {"Dy": {"effective_coordination_number": 5.21, "oxygen_bond_angstrom": 2.241, "share_of_its_oxygens_on_Si": 0.36, "share_of_its_oxygens_on_Hf": 0.73}, "Ra": {"effective_coordination_number": 5.69, "oxygen_bond_angstrom": 2.773, "share_of_its_oxygens_on_Si": 0.18, "share_of_its_oxygens_on_Hf": 0.96}}, "Si_O_Si_bridges": 44, "oxygens_on_one_Si": 8, "O_O_bonds": 0}, "structure_from_the_learned_potentials": {"cell_angstrom": [10.5, 10.5, 30.0], "elements": "O O O O Si O O Si O Si O Si O O O O O Si Si O O Si Si Si O Si O O O Si O O O Si Si O O O Si O Si O O Si O Si O O Si O O O O O Si O O O O O O Si O Si Si O O O Si O O Si O O Hf O O O O O Hf O Hf Hf O O O Hf Hf O Hf Hf O O Hf Hf O O O O O O O O O Hf O O Hf Hf O O O O O O O Hf O O O Hf Hf Hf O Hf Hf O O O Hf O O O Hf O O O Hf O Hf O Hf O O O Ra O Ra O Ra O Dy O Ra Dy Ra Ra O O O", "tags": "11101010110011101010101001111111010100000111000000000001100111001111000111221212221211212222211111112212122121221211212111211122221221122111212211111111111111111", "positions_angstrom": [[3.763, 6.042, 12.151], [7.732, 8.191, 9.92], [0.626, 1.67, 9.981], [5.884, 2.443, 5.707], [4.204, 1.225, 11.023], [0.564, 1.267, 5.622], [9.86, 2.015, 12.207], [8.22, 1.629, 8.507], [8.933, 5.952, 9.406], [4.426, 5.374, 10.722], [4.979, 0.571, 7.472], [3.121, 4.092, 7.89], [9.306, 8.532, 12.473], [1.406, 8.633, 12.393], [3.716, 8.538, 13.368], [8.508, 2.124, 5.467], [4.39, 6.501, 14.8], [9.2, 8.319, 6.084], [1.44, 7.791, 9.129], [8.0, 7.351, 5.478], [5.523, 0.783, 10.154], [5.835, 0.018, 8.725], [0.075, 8.157, 11.604], [1.862, 1.843, 8.984], [3.276, 1.653, 5.838], [4.387, 7.785, 9.238], [8.553, 2.12, 10.002], [3.509, 4.811, 9.452], [0.031, 6.482, 11.544], [4.46, 7.058, 13.287], [10.372, 4.092, 10.584], [1.058, 6.188, 9.216], [7.012, 6.582, 7.755], [10.321, 5.645, 10.127], [3.934, 6.487, 6.377], [2.895, 8.092, 9.819], [9.583, 1.3, 7.704], [5.411, 6.386, 5.682], [4.66, 1.943, 6.657], [0.157, 7.94, 5.435], [6.974, 6.236, 6.154], [3.402, 10.463, 11.683], [5.535, 4.33, 11.28], [9.97, 2.525, 10.669], [1.915, 0.639, 7.892], [9.534, 1.0, 6.1], [1.792, 3.168, 8.022], [2.84, 7.321, 5.517], [8.152, 7.243, 8.715], [7.395, 0.229, 8.319], [2.162, 9.77, 5.632], [4.149, 7.168, 7.818], [7.429, 4.682, 5.836], [3.195, 5.057, 6.602], [1.643, 8.293, 6.014], [7.397, 2.853, 12.622], [5.16, 6.739, 10.197], [9.048, 9.944, 5.833], [7.467, 2.858, 7.749], [0.331, 8.572, 10.05], [8.959, 7.709, 18.405], [8.412, 1.636, 13.004], [4.41, 3.12, 7.746], [1.981, 0.748, 6.247], [5.822, 3.362, 12.594], [3.156, 1.9, 9.982], [5.353, 9.043, 9.088], [4.762, 2.124, 12.259], [7.337, 3.072, 6.141], [9.196, 7.953, 7.687], [1.437, 8.235, 7.611], [2.617, 9.624, 12.83], [5.67, 9.32, 18.56], [1.683, 3.364, 14.226], [2.123, 0.468, 24.137], [0.371, 6.866, 24.561], [2.471, 3.693, 18.288], [2.127, 9.715, 22.553], [7.316, 8.432, 20.764], [5.624, 9.722, 22.55], [9.122, 0.469, 24.135], [5.624, 7.195, 22.75], [9.196, 8.917, 20.073], [5.623, 0.472, 24.134], [6.791, 0.763, 20.233], [8.642, 10.462, 18.784], [5.623, 1.945, 22.744], [6.194, 0.837, 18.213], [7.374, 8.309, 23.033], [7.374, 4.426, 24.506], [5.623, 5.721, 24.138], [0.375, 3.054, 23.035], [3.875, 4.426, 24.51], [1.98, 0.129, 13.951], [10.038, 6.227, 17.351], [0.787, 1.737, 14.494], [1.007, 7.028, 16.455], [10.454, 4.297, 16.727], [6.13, 5.56, 16.787], [7.141, 1.048, 16.576], [0.373, 4.424, 24.506], [9.124, 7.19, 22.74], [0.003, 3.009, 20.875], [7.376, 6.869, 24.56], [7.597, 3.17, 20.943], [7.374, 3.058, 23.032], [2.123, 7.187, 22.747], [0.427, 8.262, 20.909], [3.872, 8.307, 23.037], [8.829, 1.46, 20.271], [7.374, 9.676, 24.508], [0.372, 9.674, 24.504], [9.183, 1.699, 14.472], [2.124, 1.937, 22.746], [4.03, 3.356, 20.828], [1.699, 1.353, 19.134], [3.871, 6.867, 24.565], [5.842, 4.255, 20.266], [9.125, 1.94, 22.746], [7.591, 5.307, 19.504], [0.781, 1.606, 16.442], [0.67, 2.85, 18.066], [3.873, 3.058, 23.035], [6.631, 6.64, 15.258], [10.352, 0.185, 20.542], [1.836, 10.067, 20.357], [2.123, 5.718, 24.139], [5.623, 4.473, 22.552], [3.873, 1.617, 24.561], [3.875, 9.676, 24.51], [3.559, 2.181, 19.239], [7.372, 1.619, 24.559], [9.121, 9.718, 22.55], [4.278, 1.113, 17.61], [5.412, 9.653, 20.549], [9.124, 4.467, 22.549], [0.373, 1.616, 24.564], [5.668, 2.893, 18.758], [9.22, 4.488, 20.406], [9.177, 2.808, 18.778], [9.123, 5.72, 24.133], [3.831, 0.471, 20.352], [0.374, 8.304, 23.032], [2.126, 4.466, 22.554], [0.004, 5.418, 19.193], [5.03, 5.878, 19.497], [7.892, 3.457, 16.365], [6.087, 7.36, 13.133], [0.661, 5.752, 14.129], [3.888, 8.408, 20.949], [3.286, 9.236, 16.754], [8.654, 6.252, 15.67], [6.595, 7.061, 18.505], [6.649, 8.224, 16.255], [2.462, 6.166, 20.15], [7.29, 8.821, 11.858], [3.901, 4.093, 15.96], [8.886, 9.709, 16.239], [7.694, 0.253, 12.721], [1.965, 8.954, 18.814], [5.638, 4.04, 14.023]]}, "structure_after_r2SCAN": {"cell_angstrom": [10.5, 10.5, 30.0], "elements": "O O O O Si O O Si O Si O Si O O O O O Si Si O O Si Si Si O Si O O O Si O O O Si Si O O O Si O Si O O Si O Si O O Si O O O O O Si O O O O O O Si O Si Si O O O Si O O Si O O Hf O O O O O Hf O Hf Hf O O O Hf Hf O Hf Hf O O Hf Hf O O O O O O O O O Hf O O Hf Hf O O O O O O O Hf O O O Hf Hf Hf O Hf Hf O O O Hf O O O Hf O O O Hf O Hf O Hf O O O Ra O Ra O Ra O Dy O Ra Dy Ra Ra O O O", "tags": "11101010110011101010101001111111010100000111000000000001100111001111000111221212221211212222211111112212122121221211212111211122221221122111212211111111111111111", "positions_angstrom": [[3.575, 5.919, 11.995], [7.696, 8.159, 9.905], [0.606, 1.644, 9.955], [5.884, 2.443, 5.707], [4.13, 1.179, 11.02], [0.564, 1.267, 5.622], [9.734, 1.979, 12.156], [8.22, 1.629, 8.507], [8.93, 5.923, 9.348], [4.382, 5.342, 10.668], [4.979, 0.571, 7.472], [3.121, 4.092, 7.89], [9.197, 8.444, 12.437], [1.344, 8.534, 12.308], [3.681, 8.426, 13.218], [8.508, 2.124, 5.467], [3.952, 6.243, 14.652], [9.2, 8.319, 6.084], [1.41, 7.78, 9.135], [8.0, 7.351, 5.478], [5.428, 0.788, 10.108], [5.835, 0.018, 8.725], [-0.012, 8.078, 11.591], [1.862, 1.843, 8.984], [3.276, 1.653, 5.838], [4.368, 7.789, 9.241], [8.53, 2.17, 9.97], [3.483, 4.815, 9.385], [-0.042, 6.418, 11.506], [4.231, 6.874, 13.207], [10.376, 4.065, 10.552], [1.056, 6.169, 9.184], [7.012, 6.582, 7.755], [10.314, 5.618, 10.085], [3.934, 6.487, 6.377], [2.872, 8.105, 9.799], [9.583, 1.3, 7.704], [5.411, 6.386, 5.682], [4.66, 1.943, 6.657], [0.157, 7.94, 5.435], [6.974, 6.236, 6.154], [3.288, 10.44, 11.661], [5.498, 4.28, 11.185], [9.957, 2.504, 10.646], [1.915, 0.639, 7.892], [9.534, 1.0, 6.1], [1.792, 3.168, 8.022], [2.84, 7.321, 5.517], [8.152, 7.243, 8.715], [7.395, 0.229, 8.319], [2.162, 9.77, 5.632], [4.149, 7.168, 7.818], [7.429, 4.682, 5.836], [3.195, 5.057, 6.602], [1.643, 8.293, 6.014], [7.263, 2.705, 12.616], [5.133, 6.725, 10.183], [9.048, 9.944, 5.833], [7.467, 2.858, 7.749], [0.252, 8.514, 10.024], [8.294, 6.831, 18.141], [8.239, 1.388, 12.728], [4.41, 3.12, 7.746], [1.981, 0.748, 6.247], [5.731, 3.318, 12.512], [3.123, 1.922, 9.985], [5.347, 9.035, 9.062], [4.661, 2.094, 12.239], [7.337, 3.072, 6.141], [9.196, 7.953, 7.687], [1.437, 8.235, 7.611], [2.549, 9.505, 12.783], [4.767, 8.51, 18.165], [1.372, 2.832, 14.379], [1.244, -0.415, 23.731], [-0.508, 5.984, 24.156], [1.714, 2.965, 17.99], [1.248, 8.832, 22.147], [6.438, 7.611, 20.363], [4.745, 8.839, 22.144], [8.244, -0.413, 23.729], [4.745, 6.312, 22.344], [8.371, 8.085, 19.776], [4.744, -0.411, 23.728], [5.877, -0.028, 19.808], [7.761, 9.594, 18.489], [4.744, 1.062, 22.338], [5.382, 0.015, 17.769], [6.496, 7.426, 22.627], [6.495, 3.544, 24.1], [4.744, 4.839, 23.732], [-0.504, 2.172, 22.629], [2.996, 3.543, 24.104], [1.873, -0.146, 13.98], [9.382, 5.431, 17.012], [0.434, 1.219, 14.544], [0.504, 6.118, 16.292], [9.652, 3.499, 16.363], [5.864, 4.883, 16.581], [6.408, 0.208, 16.182], [-0.505, 3.542, 24.101], [8.245, 6.307, 22.335], [-0.891, 2.138, 20.475], [6.498, 5.986, 24.154], [6.704, 2.319, 20.541], [6.496, 2.176, 22.627], [1.245, 6.305, 22.341], [-0.415, 7.383, 20.537], [2.994, 7.424, 22.631], [7.947, 0.634, 19.892], [6.495, 8.794, 24.102], [-0.507, 8.791, 24.098], [8.845, 1.077, 14.203], [1.245, 1.055, 22.34], [3.218, 2.527, 20.427], [0.847, 0.682, 18.933], [2.993, 5.985, 24.159], [4.96, 3.477, 19.814], [8.246, 1.058, 22.34], [6.698, 4.692, 19.489], [0.064, 0.896, 16.385], [-0.154, 2.26, 17.957], [2.994, 2.175, 22.629], [6.287, 5.98, 15.024], [9.488, -0.643, 20.204], [0.972, 9.321, 19.983], [1.244, 4.835, 23.733], [4.744, 3.59, 22.146], [2.994, 0.735, 24.155], [2.996, 8.793, 24.104], [2.736, 1.357, 18.835], [6.494, 0.736, 24.153], [8.242, 8.835, 22.144], [3.461, 0.298, 17.228], [4.514, 8.87, 20.147], [8.246, 3.584, 22.143], [-0.505, 0.733, 24.159], [4.863, 2.143, 18.287], [8.285, 3.647, 20.046], [8.237, 2.004, 18.42], [8.244, 4.838, 23.727], [2.96, -0.33, 20.006], [-0.504, 7.421, 22.626], [1.247, 3.584, 22.148], [-0.787, 4.36, 18.792], [4.154, 5.0, 18.832], [7.188, 2.62, 15.911], [5.871, 7.039, 13.049], [0.08, 4.986, 13.895], [3.046, 7.558, 20.547], [2.585, 8.371, 16.414], [8.288, 5.674, 15.212], [5.895, 6.399, 18.222], [6.275, 7.51, 16.131], [1.616, 5.397, 19.758], [7.144, 8.569, 11.858], [3.426, 3.805, 16.096], [8.442, 9.064, 16.093], [7.5, 0.145, 12.088], [1.041, 8.3, 18.402], [5.531, 4.054, 13.906]]}, "notes_on_the_results": {"known_limit": "Where our DFT code holds a lanthanide's 4f shell in the core, it uses pslibrary's PAW files with an added f projector. That projector was set by agreement with VASP, so a repeat in VASP isn't wholly independent. "}, "run_times": ["melt and quench of 2 cells with the learned potential PET-MAD, 64 runs (161 atoms): 2,037 to 5,938 s each on 4 vCPUs (AMD EPYC, Intel Xeon).", "r²SCAN relaxation in our DFT code, 127 runs (161 atoms): 320 to 2,757 s each on 16 vCPUs (AMD EPYC, Intel Xeon).", "HSE06 single point in our DFT code, 4 runs (161 atoms): 553 to 1,303 s each on 16 vCPUs (AMD EPYC, Intel Xeon)."]}